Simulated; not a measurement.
{"material": "amorphous Mg₂Ta₂O₇ on monolayer WS₂", "family": "amorphous insulators on monolayer channels", "design": {"channel": "WS2", "host": "Ta", "guest": "Mg", "share": 0.5, "nitrogen": 0}, "what": "one cell of amorphous Mg₂Ta₂O₇", "formula": "Mg20Ta20O70", "method": "Quenched from the melt with the learned potential PET-MAD, which also gave the vibrations, and relaxed with its cell in r²SCAN (our DFT code). The gap with vibrations is from one snapshot, so its difference from the gap at rest is noisy. A gap is at Γ. It passes over one filled level for every 20 anions, and up to as many empty ones that are spread over fewer than ten atoms. The optical permittivity is from r²SCAN in VASP.", "check_against_measurements": {"summary": "This method failed its check, against 20 barriers for holes by photoemission on MoS₂ and WS₂ of one or more layers. A change of insulator was 1.31 eV off (root mean square), where 0.5 was allowed and predicting no change gives 1.28. The values were 1.0 eV off, and the worst, one each of TiO₂ and ZnO, 2.5 eV. Three changes of channel on silica were 0.95 eV off, against 0.57. Six conduction edges by internal photoemission were from 0.4 eV too low to 1.4 eV too high. These figures are from before hydrogen was tethered to the anions in the melt. The channel's gap, which the barrier for electrons subtracts, is unchecked, as are the density, the permittivity and the bonds.", "properties": {}}, "caveats": ["By our own rule, a cell is partly crystallised if its cations' strongest Bragg peak is over half a perfect crystal's. Glassy ones have 0.15 to 0.4 of it, and some lie between.", "The hybrid's gaps of these glasses can miss those of real films by about 2 eV either way. Silica's is 9.9 eV against a measured 8.9 (Afanas'ev and Stesmans, 2000)."], "quench_ps": 15.0, "partly_crystallised": false, "density_g_cm3": 6.091, "optical_permittivity_zz": 3.552, "gap_ev": {"r2scan": 3.907, "hse06": 5.003, "dielectric_dependent_pbe0": 6.074, "dielectric_dependent_pbe0_with_vibrations": 6.008}, "cations": {"Mg": {"anions_around": 4.8, "median_bond_angstrom": 2.03}, "Ta": {"anions_around": 5.9, "median_bond_angstrom": 1.982}}, "largest_force_left_ev_angstrom": 0.046, "structure_from_learned_potential": {"lattice_angstrom": [[11.261, 0.0, 0.0], [0.0, 11.261, 0.0], [0.0, 0.0, 11.261]], "sites_fractional": [["Ta", 0.7519, 0.5182, 0.3582], ["O", 0.8276, 0.0857, 0.6262], ["O", 0.0475, 0.9858, 0.6856], ["Ta", 0.7576, 0.837, 0.2543], ["Mg", 0.344, 0.8651, 0.8452], ["Ta", 0.72, 0.5141, 0.8953], ["O", 0.2859, 0.4101, 0.6656], ["Mg", 0.3532, 0.744, 0.5322], ["Mg", 0.7754, 0.0352, 0.7941], ["O", 0.3362, 0.9662, 0.3433], ["Mg", 0.5848, 0.5193, 0.6179], ["O", 0.5302, 0.1547, 0.3622], ["O", 0.6926, 0.6782, 0.322], ["Mg", 0.1239, 0.9674, 0.5197], ["Mg", 0.8587, 0.9185, 0.5805], ["Mg", 0.3277, 0.2994, 0.2404], ["O", 0.8623, 0.3266, 0.668], ["O", 0.5175, 0.6769, 0.6518], ["Mg", 0.4526, 0.5988, 0.9836], ["O", 0.2646, 0.6018, 0.5829], ["O", 0.6753, 0.911, 0.8781], ["O", 0.4379, 0.0106, 0.9277], ["O", 0.2798, 0.1838, 0.0732], ["Ta", 0.138, 0.0956, 0.7756], ["O", 0.8079, 0.9844, 0.2042], ["O", 0.78, 0.1446, 0.3848], ["Mg", 0.1317, 0.8423, 0.0262], ["O", 0.6626, 0.2759, 0.5512], ["O", 0.1736, 0.9004, 0.8591], ["O", 0.4844, 0.0726, 0.5614], ["O", 0.9121, 0.7588, 0.2351], ["O", 0.2893, 0.451, 0.3057], ["O", 0.4566, 0.2486, 0.6661], ["O", 0.6582, 0.6659, 0.8488], ["Ta", 0.8349, 0.2252, 0.5202], ["Ta", 0.1054, 0.1523, 0.0957], ["O", 0.612, 0.9377, 0.3114], ["O", 0.2368, 0.7783, 0.1545], ["O", 0.9523, 0.1683, 0.17], ["O", 0.0412, 0.95, 0.3683], ["Mg", 0.1888, 0.902, 0.2708], ["O", 0.103, 0.5578, 0.2236], ["O", 0.9434, 0.6097, 0.4466], ["O", 0.8128, 0.8491, 0.4238], ["Ta", 0.4829, 0.9775, 0.4104], ["Ta", 0.158, 0.2348, 0.4391], ["O", 0.0852, 0.2412, 0.7396], ["O", 0.5587, 0.0505, 0.1025], ["Ta", 0.4393, 0.1632, 0.0315], ["O", 0.0745, 0.6413, 0.7022], ["Mg", 0.6108, 0.3843, 0.1502], ["O", 0.3038, 0.0911, 0.7645], ["O", 0.0107, 0.2924, 0.0028], ["Mg", 0.429, 0.3772, 0.7812], ["O", 0.6552, 0.8097, 0.1134], ["O", 0.1999, 0.1187, 0.5433], ["Ta", 0.5026, 0.2513, 0.5008], ["O", 0.6053, 0.4976, 0.0166], ["O", 0.0482, 0.6919, 0.9987], ["O", 0.3615, 0.5771, 0.1231], ["O", 0.3372, 0.2795, 0.4333], ["O", 0.8371, 0.1046, 0.9371], ["O", 0.8522, 0.5444, 0.7657], ["Mg", 0.9598, 0.6117, 0.132], ["O", 0.1488, 0.7463, 0.3653], ["O", 0.0975, 0.1002, 0.9359], ["O", 0.7179, 0.5731, 0.5282], ["O", 0.3508, 0.6317, 0.3905], ["O", 0.7192, 0.248, 0.1343], ["Mg", 0.7047, 0.2895, 0.7424], ["Ta", 0.9899, 0.7648, 0.4007], ["Ta", 0.5732, 0.9032, 0.0049], ["Ta", 0.2297, 0.5455, 0.7506], ["O", 0.4728, 0.7809, 0.942], ["O", 0.8543, 0.577, 0.9844], ["Mg", 0.6641, 0.745, 0.489], ["Ta", 0.5954, 0.7859, 0.7473], ["O", 0.362, 0.5192, 0.8562], ["Mg", 0.8697, 0.5011, 0.594], ["O", 0.8645, 0.5034, 0.2358], ["Mg", 0.9775, 0.35, 0.8183], ["O", 0.4779, 0.9129, 0.7307], ["O", 0.2622, 0.7169, 0.7844], ["O", 0.9935, 0.1944, 0.4488], ["Mg", 0.9249, 0.0678, 0.311], ["Ta", 0.851, 0.2324, 0.0325], ["O", 0.4748, 0.4318, 0.5143], ["Mg", 0.009, 0.4731, 0.3508], ["O", 0.9573, 0.7911, 0.8051], ["O", 0.0895, 0.4906, 0.8458], ["O", 0.5011, 0.8318, 0.4847], ["O", 0.4723, 0.2822, 0.1432], ["O", 0.6327, 0.1302, 0.7762], ["O", 0.4598, 0.2391, 0.8892], ["O", 0.6122, 0.436, 0.7682], ["Ta", 0.2576, 0.6275, 0.2369], ["O", 0.8573, 0.3938, 0.4444], ["O", 0.1361, 0.4022, 0.4702], ["O", 0.1695, 0.212, 0.2695], ["Ta", 0.9748, 0.6327, 0.8586], ["Ta", 0.3102, 0.4749, 0.4743], ["Mg", 0.6714, 0.1091, 0.2464], ["O", 0.7935, 0.3471, 0.9083], ["O", 0.6281, 0.4267, 0.3133], ["O", 0.0026, 0.8187, 0.5626], ["Ta", 0.4733, 0.0915, 0.7436], ["O", 0.2328, 0.8573, 0.5991], ["O", 0.1199, 0.9919, 0.1318], ["O", 0.7157, 0.8342, 0.6475], ["Ta", 0.1184, 0.8104, 0.716]]}, "structure_after_r2scan": {"lattice_angstrom": [[11.22, 0.039, -0.208], [0.039, 11.26, 0.008], [-0.208, 0.008, 11.28]], "sites_fractional": [["Ta", 0.7514, 0.5219, 0.3569], ["O", 0.8285, 0.0883, 0.6296], ["O", 0.0468, 0.9831, 0.6783], ["Ta", 0.7557, 0.8426, 0.2557], ["Mg", 0.3454, 0.8641, 0.8394], ["Ta", 0.7168, 0.5164, 0.8958], ["O", 0.2845, 0.4068, 0.665], ["Mg", 0.3598, 0.7414, 0.5369], ["Mg", 0.7743, 0.0317, 0.7961], ["O", 0.3312, 0.9652, 0.3476], ["Mg", 0.5881, 0.521, 0.6138], ["O", 0.5247, 0.1543, 0.3632], ["O", 0.6924, 0.6832, 0.3219], ["Mg", 0.1347, 0.9621, 0.5166], ["Mg", 0.871, 0.9214, 0.5849], ["Mg", 0.3303, 0.2957, 0.2437], ["O", 0.8641, 0.33, 0.6711], ["O", 0.5174, 0.677, 0.6493], ["Mg", 0.4483, 0.6024, 0.9878], ["O", 0.2658, 0.6012, 0.585], ["O", 0.6732, 0.9076, 0.8777], ["O", 0.4445, 0.0151, 0.9194], ["O", 0.2805, 0.1732, 0.0796], ["Ta", 0.1382, 0.0932, 0.7715], ["O", 0.803, 0.991, 0.2083], ["O", 0.777, 0.1484, 0.3875], ["Mg", 0.1331, 0.8406, 0.021], ["O", 0.6635, 0.279, 0.5532], ["O", 0.1756, 0.9016, 0.8562], ["O", 0.4877, 0.0719, 0.5628], ["O", 0.9096, 0.7622, 0.2334], ["O", 0.2883, 0.4491, 0.3061], ["O", 0.457, 0.248, 0.6675], ["O", 0.653, 0.6697, 0.8509], ["Ta", 0.8368, 0.2273, 0.5231], ["Ta", 0.1041, 0.1493, 0.0935], ["O", 0.6103, 0.9373, 0.314], ["O", 0.2355, 0.778, 0.1562], ["O", 0.9527, 0.1691, 0.1701], ["O", 0.041, 0.9518, 0.368], ["Mg", 0.1837, 0.9019, 0.2682], ["O", 0.1007, 0.5592, 0.2238], ["O", 0.9444, 0.61, 0.4425], ["O", 0.8183, 0.8521, 0.4257], ["Ta", 0.4817, 0.9774, 0.4118], ["Ta", 0.1587, 0.2327, 0.4371], ["O", 0.0839, 0.2392, 0.7347], ["O", 0.5549, 0.0479, 0.1052], ["Ta", 0.438, 0.1629, 0.0322], ["O", 0.0719, 0.6357, 0.6991], ["Mg", 0.609, 0.3862, 0.1477], ["O", 0.3035, 0.0923, 0.7588], ["O", 0.0084, 0.2884, 0.0018], ["Mg", 0.4341, 0.3781, 0.7813], ["O", 0.6609, 0.8082, 0.1112], ["O", 0.2018, 0.116, 0.5414], ["Ta", 0.5027, 0.2485, 0.5047], ["O", 0.6043, 0.5003, 0.0147], ["O", 0.0455, 0.6916, 0.9992], ["O", 0.3593, 0.5762, 0.1253], ["O", 0.3358, 0.2798, 0.4365], ["O", 0.8355, 0.1011, 0.9414], ["O", 0.8455, 0.5497, 0.7655], ["Mg", 0.9554, 0.6151, 0.1314], ["O", 0.1499, 0.7487, 0.3648], ["O", 0.1029, 0.1027, 0.9312], ["O", 0.7199, 0.5766, 0.527], ["O", 0.3506, 0.6302, 0.3933], ["O", 0.7162, 0.2475, 0.133], ["Mg", 0.7075, 0.2911, 0.7426], ["Ta", 0.991, 0.7645, 0.3979], ["Ta", 0.5727, 0.9027, 0.0044], ["Ta", 0.2289, 0.5405, 0.75], ["O", 0.4642, 0.7846, 0.9536], ["O", 0.8561, 0.575, 0.9826], ["Mg", 0.6712, 0.749, 0.4866], ["Ta", 0.601, 0.7888, 0.7405], ["O", 0.3623, 0.5163, 0.8581], ["Mg", 0.873, 0.5035, 0.596], ["O", 0.8607, 0.5053, 0.2348], ["Mg", 0.9814, 0.3439, 0.8221], ["O", 0.4786, 0.9107, 0.7291], ["O", 0.2585, 0.7122, 0.7903], ["O", 0.9926, 0.1984, 0.4496], ["Mg", 0.9236, 0.0738, 0.3131], ["Ta", 0.8467, 0.2311, 0.0336], ["O", 0.4742, 0.4304, 0.5165], ["Mg", 0.0081, 0.4736, 0.3487], ["O", 0.9597, 0.7892, 0.7995], ["O", 0.0893, 0.4875, 0.8459], ["O", 0.5053, 0.8319, 0.4862], ["O", 0.471, 0.284, 0.1422], ["O", 0.6347, 0.1326, 0.7776], ["O", 0.4577, 0.2401, 0.8903], ["O", 0.6119, 0.4376, 0.7659], ["Ta", 0.2571, 0.6265, 0.2374], ["O", 0.8551, 0.3962, 0.4468], ["O", 0.1352, 0.4011, 0.4669], ["O", 0.1691, 0.208, 0.2686], ["Ta", 0.9753, 0.6302, 0.8563], ["Ta", 0.3086, 0.4736, 0.4755], ["Mg", 0.6661, 0.1115, 0.249], ["O", 0.7899, 0.3472, 0.9086], ["O", 0.6251, 0.4328, 0.3102], ["O", 0.01, 0.8138, 0.5602], ["Ta", 0.4742, 0.0921, 0.7468], ["O", 0.2401, 0.8544, 0.607], ["O", 0.1116, 0.9879, 0.126], ["O", 0.7231, 0.836, 0.6467], ["Ta", 0.1193, 0.8053, 0.7141]]}, "run_times": ["r²SCAN and HSE06 on the channel in our DFT code, 2 runs (3 to 12 atoms): 22 to 28 s each on 16 vCPUs (AMD EPYC, Intel Xeon).", "melt, quench and vibrations of the glass with PET-MAD, 6 runs (110 atoms): 1,496 to 3,610 s each on 4 vCPUs (AMD EPYC).", "r²SCAN relaxation of the glass in our DFT code, 6 runs (110 atoms): 138 to 618 s each on 16 vCPUs (AMD EPYC, Intel Xeon).", "levels of the glass in our DFT code, once with HSE06 and twice with dielectric-dependent PBE0, 6 runs (110 atoms): 251 to 332 s each on 16 vCPUs (AMD EPYC).", "melt and quench of the film with PET-MAD, 16 runs (133 atoms): 2,240 to 2,686 s each on 4 vCPUs (AMD EPYC).", "relaxation of the sheet on the film with PET-MAD and D3, 16 runs (169 atoms): 433 to 660 s each on 4 vCPUs (AMD EPYC).", "r²SCAN+rVV10 relaxation of the stack in our DFT code, 16 runs (169 atoms): 65 to 116 s each on 16 vCPUs (AMD EPYC, Intel Xeon)."]}